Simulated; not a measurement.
{"formula": "Rb2Mg3GeP4", "space_group": "C222", "property": "electric field gradients and quadrupole couplings", "method": {"name": "r²SCAN+rVV10", "program": "dft", "known_error": "In our tests on 74 crystals, 83 quadrupole couplings of various elements lay typically 10% from the measured ones, and within 25% four times in five, though small ones can be far off."}, "notes": ["The gradients are for atoms at rest. Vzz is the tensor's principal value of largest size. A coupling is the size of eQVzz/h, for the isotope's tabulated quadrupole moment Q (Stone, IAEA, INDC(NDS)-0833, 2021). A site's number counts its element's sites in the structure's order.", "The remaining notes are on the crystal's structure and ground state.", "The gap in r²SCAN+rVV10 is typically 20 to 30% too narrow, by our tests."], "caution": "Some of these results are doubtful; see the notes after them.", "structure": {"cell": {"a": 5.967, "b": 14.132, "c": 5.968}, "sites": [["Rb", "4k", 0.25, 0.25, 0.256], ["Mg", "2a", 0, 0, 0], ["Mg", "2b", 0, 0.5, 0], ["Mg", "2c", 0.5, 0, 0.5], ["Ge", "2d", 0, 0, 0.5], ["P", "8l", 0.2317, 0.0987, 0.7319]], "relaxed_in": "r²SCAN+rVV10", "starting_structure": "a calculated one, made by putting other elements into a structure from the Materials Project or the Crystallography Open Database and relaxing it with the learned potential PET-OMat"}, "values": {"sites": {"Rb": {"Vzz_1e21_V_per_m2": -2.07, "asymmetry": 0.93, "isotope": "87Rb", "quadrupole_coupling_size_MHz": 6.69, "highest_NQR_line_MHz": 3.8}, "Mg1": {"Vzz_1e21_V_per_m2": -0.43, "asymmetry": 0.09, "Vzz_axis": "along a", "isotope": "25Mg", "quadrupole_coupling_size_MHz": 2.09, "highest_NQR_line_MHz": 0.626}, "Mg2": {"Vzz_1e21_V_per_m2": 1.62, "asymmetry": 0.0, "Vzz_axis": "along b", "isotope": "25Mg", "quadrupole_coupling_size_MHz": 7.79, "highest_NQR_line_MHz": 2.34}, "Mg3": {"Vzz_1e21_V_per_m2": -0.43, "asymmetry": 0.05, "Vzz_axis": "along c", "isotope": "25Mg", "quadrupole_coupling_size_MHz": 2.06, "highest_NQR_line_MHz": 0.617}, "Ge": {"Vzz_1e21_V_per_m2": 1.2, "asymmetry": 0.01, "isotope": "73Ge", "quadrupole_coupling_size_MHz": 5.68, "highest_NQR_line_MHz": 0.947}, "P": {"Vzz_1e21_V_per_m2": 8.93, "asymmetry": 0.24}}}, "ground_state": {"method": "r²SCAN+rVV10", "program": "dft", "energy_above_hull_meV_per_atom": 19, "magnetic_order": "none"}, "notes_on_the_results": {"notes": ["Where the asymmetry is near 1, Vzz's sign and axis say little."]}, "run_times": {"this_property": ["r²SCAN+rVV10 single point with electric field gradients (10 atoms, 160 k-points): 27 s on 4 vCPUs (Intel Xeon)."]}}